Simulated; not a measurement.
{"formula": "CdBeSe2", "space_group": "I-42d", "property": "Seebeck coefficient against doping and temperature", "of": {"carriers": "electrons"}, "method": {"name": "Boltzmann equation at a constant relaxation time, on r²SCAN's bands with spin–orbit coupling", "program": "The DFT code and BoltzTraP2 26.3.1", "known_error": "In our only tests with gaps over 1 eV in r²SCAN, on three oxides and TiCoSb, whose gaps reach 2.2 eV, it fell short of all 14 measured coefficients, typically by a third."}, "notes": ["BoltzTraP2 interpolated the bands from 146 k-points that symmetry leaves distinct, and misses further points near the edges by about 1 meV.", "Each mass is that of one parabolic band with as many electrons and the same conductivity or Seebeck coefficient.", "The values without an axis are for grains of all orientations side by side.", "While one sign of carrier conducts, the coefficient depends on how the relaxation time changes with energy, and not on its length. The second set of values has scattering in proportion to the density of states, which in doped crystals missed measurements by more, nearly always falling short, and sometimes had the wrong sign.", "The highest power factor is sought among the dopings of 10¹⁷ to 10²¹ per cm³ that give the coefficient the carriers' own sign, and leave the Fermi level within 0.5 eV of the gap.", "Doping only moves the Fermi level in the static crystal's bands, which is crude at 10²¹ per cm³. Phonon drag and polarons are left out, and whether the crystal can be so doped or so heated isn't calculated.", "The remaining notes are on the crystal's structure and ground state.", "The gap in r²SCAN is typically 20 to 30% too narrow, by our tests."], "caution": "Some of these results are doubtful; see the notes after them.", "structure": {"cell": {"a": 5.731, "c": 10.8}, "sites": [["Cd", "4a", 0, 0, 0], ["Be", "4b", 0, 0, 0.5], ["Se", "8d", 0.3088, 0.25, 0.125]], "relaxed_in": "r²SCAN", "starting_structure": "a calculated one from the Alexandria database"}, "values": {"net_doping_per_cm3": [1e+18, 1e+19, 1e+20, 1e+21], "seebeck_coefficient_microvolt_per_K": {"300 K": [-281, -112, -30, null], "600 K": [-372, -186, -60, null], "900 K": [-429, -238, -90, null]}, "seebeck_coefficient_with_scattering_by_density_of_states_microvolt_per_K": {"300 K": [-230, -74, -8, null], "600 K": [-316, -134, -20, null], "900 K": [-368, -178, -35, null]}, "seebeck_coefficient_by_axis_microvolt_per_K": {"a": {"300 K": [-281, -113, -31, null], "600 K": [-373, -187, -62, null], "900 K": [-430, -239, -92, null]}, "c": {"300 K": [-280, -111, -28, null], "600 K": [-370, -184, -57, null], "900 K": [-425, -234, -84, null]}}, "conductivity_over_relaxation_time_1e18_per_ohm_m_s": {"300 K": [0.14, 1.3, 10, null], "600 K": [0.13, 1.3, 9.9, null], "900 K": [0.12, 1.2, 9.5, null]}, "conductivity_over_relaxation_time_by_axis_1e18_per_ohm_m_s": {"a": {"300 K": [0.15, 1.4, 11, null], "600 K": [0.14, 1.3, 11, null], "900 K": [0.13, 1.2, 10, null]}, "c": {"300 K": [0.13, 1.2, 8.6, null], "600 K": [0.12, 1.1, 8.4, null], "900 K": [0.11, 1.0, 7.9, null]}}, "fermi_level_above_the_conduction_band_bottom_eV": {"300 K": [-0.01, 0.08, 0.34, null], "600 K": [-0.09, 0.05, 0.33, null], "900 K": [-0.19, 0.0, 0.31, null]}, "conductivity_mass_in_electron_masses": {"300 K": [0.2, 0.21, 0.28, null], "600 K": [0.21, 0.22, 0.29, null], "900 K": [0.23, 0.24, 0.3, null]}, "seebeck_mass_in_electron_masses": {"300 K": [0.19, 0.19, 0.22, null], "600 K": [0.19, 0.2, 0.22, null], "900 K": [0.2, 0.2, 0.23, null]}, "highest_power_factor_over_relaxation_time_1e10_W_per_m_K2_s": {"300 K": 1.7, "600 K": 4.7, "900 K": 8.3}, "doping_at_that_power_factor_per_cm3": {"300 K": 7e+18, "600 K": 2e+19, "900 K": 4e+19}, "seebeck_coefficient_at_that_power_factor_microvolt_per_K": {"300 K": -136, "600 K": -138, "900 K": -139}, "gap_of_these_bands_eV": 2.23}, "ground_state": {"method": "r²SCAN", "program": "dft", "energy_above_hull_meV_per_atom": 29, "magnetic_order": "none"}, "notes_on_the_results": {"notes": ["The bands have a gap of 2.23 eV, against a gap of 2.33 eV without spin–orbit coupling.", "Within 0.3 eV of their bottom, the conduction bands have minima at Γ (one valley).", "A null Seebeck coefficient at one doping is where the Fermi level would lie over 0.5 eV beyond the gap, which wasn't calculated."]}, "run_times": {"this_property": ["r²SCAN+SOC single point with band energies, 3 runs (8 atoms, 75 k-points): from 13 s (bands at 30 k-points) to 21 s (bands at 67 k-points) on 16 vCPUs (AMD EPYC), summing to 53 s.", "r²SCAN+SOC single point with band energies (8 atoms, 75 k-points, bands at 3 k-points): 18 s on 4 vCPUs (AMD EPYC).", "BoltzTraP2, band interpolation and Boltzmann transport (8 atoms, 14 bands, 146 irreducible k-points): 13 s on 4 vCPUs (AMD EPYC).", "BoltzTraP2, band interpolation and search for valleys (8 atoms, 14 bands, 146 irreducible k-points): 9 s on 4 vCPUs (AMD EPYC).", "Together these used 17 vCPU-minutes."]}}